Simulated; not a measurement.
{"series": "The residual resistivity of amorphous Ti–Si–N with about 40 at.% N", "what_changes": "the share of Si, in place of Ti", "about": "These values are gathered from the members' own records, and the series may have further members that aren't given here. A pair of members is compared in the methods that have both. The methods disagree on it if two put it in opposite orders, each by more than any stated margin, and it's otherwise too close to tell if one is within that margin. Signs are counted likewise. A percentage is null where the mean size is within the margin. Agreement between methods doesn't show that they're right.", "quantities": [{"quantity": "the residual resistivity, in µΩ·cm", "methods_and_checks": ["The Kubo–Greenwood formula on plane-wave DFT in VASP, with our own extrapolation from an added scattering rate η to none, in three glasses of about 140 atoms that a learned potential quenched, with their atoms at rest after relaxations by a learned potential and then PBEsol. The cells' scatter leaves a value unsure by several per cent or more, in all the methods alike, so close members' order is unsure. We haven't tested the size of the glass's cell, or the speed of its quench. This method missed its lab check on glasses. r²SCAN (or PBEsol, for one with moments) was off by a factor of 1.5 on average, where our limit for passing is 1.35, against the measured resistivities of 14 amorphous alloys of transition metals with Si, Al or N. It was too low for 12 of them, and sevenfold too low for the richest in Si. It also put two of Ti with Si in the wrong order, among three pairs that differ only in composition. All were of two elements, only one had N, and none had Cu, Ru, Rh, Ir, B, C, O or two transition metals."], "members": [{"member": "12.1 at.% Si", "note": "Its Si atoms have on average 0.4 N within 2.2 Å. So fast a quench keeps much of the melt's chemical order, and a real film may have more such bonds, and another resistivity.", "r²SCAN": 259.0, "PBEsol": 244.0, "LDA": 242.0}, {"member": "24.3 at.% Si", "note": "Above about 300 µΩ·cm, localisation and the functionals' too small gaps matter, so the true value may be far higher. In our lab check, glasses with 65% of Si or more came out too low, by up to sevenfold. Its Si atoms have on average 1.3 N within 2.2 Å. So fast a quench keeps much of the melt's chemical order, and a real film may have more such bonds, and another resistivity. A relaxation stopped early, with forces of up to 0.13 eV/Å and pressures of up to 0.2 GPa.", "r²SCAN": 325.0, "PBEsol": 301.0, "LDA": 299.0}], "agreement": {"margin": 10.0, "all methods": {"on_each_member's_sign": {"agree": 2, "disagree": 0}, "on_each_pair's_order": {"agree": 1, "disagree": 0}}, "PBEsol against r²SCAN": {"on_each_member's_sign": {"agree": 2, "disagree": 0}, "on_each_pair's_order": {"agree": 1, "disagree": 0}, "mean_difference": -19.5, "mean_absolute_difference_as_percent_of_the_mean_size": 6.7, "mean_absolute_difference_in_changes_between_members_as_percent_of_their_mean_size": 13.6}, "LDA against r²SCAN": {"on_each_member's_sign": {"agree": 2, "disagree": 0}, "on_each_pair's_order": {"agree": 1, "disagree": 0}, "mean_difference": -21.5, "mean_absolute_difference_as_percent_of_the_mean_size": 7.4, "mean_absolute_difference_in_changes_between_members_as_percent_of_their_mean_size": 13.6}}}]}